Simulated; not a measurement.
{"step": "Al(CH3)2* + MoCl4* → Al(CH3)2Cl* + MoCl3*", "face": "Mo(321)", "about": "Part of a network of reactions for the thermal atomic layer deposition of Mo on itself. The slab was cut from the crystal at rev-vdW-DF2's lattice (a = 3.149 Å), and is 8.2 Å thick, with its lowest 45% of atoms held. It has narrow (110) terraces, between close-packed steps. In rev-vdW-DF2's tests of this slab with Cl, CO and an adatom, a finer k-mesh than the energies' moved an energy of adsorption by up to 0.02 eV (0.9%), a wider cell (where the site was the same) by 0.010 eV (0.5%), and more held layers by 0.007 eV (0.4%), where the percentages are of those energies' mean size.", "method": "Plane-wave PAW DFT in our DFT code. rev-vdW-DF2 made the structures and vibrations, from starts that learned potentials proposed, and r²SCAN+rVV10, optB88-vdW and RPBE are single points on those structures. optB88-vdW is close kin to rev-vdW-DF2, so their agreement shows little, and RPBE has no dispersion, so it binds large fragments too weakly. A star marks what is adsorbed. Each fragment is alone in its cell on a clean face, where a film that grows is crowded and rough. Energies are electronic, with no zero-point energy unless they say so. The slab is Mo66, with its lowest 30 atoms held, in a cell of 1.11 nm² by 25 Å, with a dipole correction. Its k-mesh is 2×2 shifted for structures and 3×3 for energies, which are extrapolated from a Gaussian smearing of 0.2 eV. Each energy had a search for lower electronic states. rev-vdW-DF2's also tested for a magnet, and the other methods have spin only where it found one. Reactants and products are each at their lowest found, and apart, from runs that aren't among those timed here. For a metal complex that any cycle doses, a whole silane, H2, O2, O3 and N2O, that is only among the forms in which it lands from the gas.", "search": "The learned potential PET-MAD began 36 scans and 80 guesses with the bonds half made, and refined the lowest.", "known_errors": ["Against 9 binding energies of H, O and small molecules on Ru, Rh and Ir, derived from measurements, the mean absolute error was 0.33 eV (29% of the mean size) in rev-vdW-DF2, 0.49 (43%) in r²SCAN+rVV10, 0.33 (29%) in optB88-vdW and 0.29 (25%) in RPBE. In rev-vdW-DF2, all of them were too strong. RPBE's error is mostly that of NH₃ and two alkanes, which it binds too weakly or not at all. In rev-vdW-DF2, 7 differences between them of over 0.2 eV (0.61 on average) were 25% off, and 100% had the right sign. So rev-vdW-DF2 missed our pass mark (0.2 eV and 25%, with differences under 50% off and 85% right in sign). Trends between faces are barely tested. No measured case had a halogen, a precursor or a large ligand, or was on Mo or a compound.", "In all 26 whole reactions that were checked against tabulated enthalpies (of metal halides, carbonyls and RuO₄), all four methods put the way from the gaseous precursor to the film too far uphill, by a mean 1.6 to 1.9 eV a molecule (47% to 57% of the mean size). Their spread doesn't show this error, and how it's shared among the steps is unknown.", "A random 162 steps were searched again on PET-MAD alone, about three times as hard and from another seed. In rev-vdW-DF2 its top was over 0.1 eV lower (about 14% of a typical barrier) in 24, and that much higher in 11. Only 10 of the lower ones were converged saddles that lead to the products, and those were at most 0.5 eV lower.", "As a test of the program alone, VASP made r²SCAN+rVV10 single points on the same structures for 1099 steps of smaller fragments without spin. Its barriers differed from our DFT code's by a mean 0.004 eV (0.6% of their mean size), and by at most 0.03."], "outcome": "Its barrier is unknown, which doesn't show that the step is slow. The search with the potential found no path from these reactants to these products.", "notes": ["MoCl3* has no energy, as it relaxed to MoCl* + 2 Cl*."], "run_times": ["a search for a fragment's poses with the learned potential PET-MAD (75 atoms): 418 s on 16 vCPUs (AMD EPYC).", "a search for a step's saddles with the learned potential PET-MAD (80 atoms): 900 s on 16 vCPUs (AMD EPYC)."]}